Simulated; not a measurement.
{"material": "amorphous Si₆₆Al₃₄ oxynitride with 65% N", "family": "silicate glasses and oxynitrides", "design": {"base": "Si", "second": "Al", "second_percent": 34, "third": null, "third_percent": 0, "fourth": null, "fourth_percent": 0, "nitrogen": 65}, "nominal_atomic_percent": {"Al": 14.28, "N": 37.7, "O": 20.3, "Si": 27.72}, "method": "The learned potential PET-MAD-S 1.6 cooled 6 melts of about 100 atoms (starting temperature 3800 to 4300 K) at 83 to 95 K/ps, with its pressure corrected to DFT's, to 45% of their starting temperature, and then to 300 K in a few ps. r²SCAN+rVV10 then relaxed each glass's atoms and volume at 0 K. Springs kept the hot anions from pairing. So fast a quench leaves more disorder than a real glass has, and the composition may really crystallise or unmix. VASP then calculated the cells in r²SCAN+rVV10 at one k-point, without spin. A cell counts as relaxed if no force is over 0.15 eV/Å. A learned potential proposes how the ions follow a strain or a field, and directions in which it slides are pinned. That can leave one cell's modulus a fifth too high. The moduli are Voigt's averages, an upper bound. Neighbours are counted within 1.32 times the cation's usual distance to its three nearest anions, and their means are over the cations. The mean bond length averages each kind of bond's median. The formation energy is from the elements' crystals and molecules, whose runs had their own cutoff and k-meshes, with no correction. The electrons' responses are plain r²SCAN's. The spectrum is of independent electrons on a finer mesh, with the empty bands raised by HSE06's shift. Tauc's line is fitted where α is 30,000 to 200,000 per cm, and no gap is given where it ends well below the cells' lowest transitions. The index is at 633 nm, from ε∞ in a finite field, with that spectrum's dispersion.", "check_against_measurements": {"summary": "Against measurements on dense films and bulk glasses of oxides and oxynitrides, this method's mean error, and its root-mean-square error in a change, were: density 1% low and 5% (45 cases); Young's modulus 18% low and 21% (29 cases); index 1% high and 3% (34 cases); dielectric constant κ 3% low and 37% (76 cases); Tauc gap 13% low and 23% (31 cases, and 1 with no value). Over amorphous materials of all sorts, they were 1% high and 2% for 50 bond lengths, and 1% high and 13% for 53 coordination numbers. No formation energy or thermal conductivity was compared.", "properties": {"density": {"bar": "met", "least_change_taken_as_resolved": "12%"}, "Young's modulus": {"bar": "missed, with an error in a change of 21% (23% among films), against a bar of 11% and 64% for predicting no change", "least_change_taken_as_resolved": "26%"}, "refractive index": {"bar": "missed, with an error in a change of 4.1% among films, against a bar of 3.5% and 19% for predicting no change", "least_change_taken_as_resolved": "7%"}, "dielectric constant κ": {"bar": "missed, with an error in a change of 37% (45% among films), against a bar of 15% and 90% for predicting no change", "least_change_taken_as_resolved": "57%"}, "Tauc gap": {"bar": "missed, with an error in a change of 23%, against a bar of 9% and 39% for predicting no change", "least_change_taken_as_resolved": "26%"}, "mean bond length": {"bar": "missed, with an error in a change of 2.7% among films, against a bar of 2% and 22% for predicting no change", "least_change_taken_as_resolved": "4%"}, "mean coordination number": {"bar": "missed, with an error in a change of 13% (15% among films), against a bar of 10% and 69% for predicting no change", "least_change_taken_as_resolved": "17%"}}}, "density_g_per_cm3": {"mean": 3.008, "standard_error": 0.015, "cells": 6}, "youngs_modulus_gpa": {"mean": 202.657, "standard_error": 3.839, "cells": 5}, "refractive_index": {"mean": 1.898, "standard_error": 0.006, "cells": 4}, "static_dielectric_constant": {"mean": 8.428, "standard_error": 0.193, "cells": 4}, "tauc_gap_ev": {"mean": 4.869, "standard_error": 0.218, "cells": 4}, "mean_coordination": {"mean": 4.103, "standard_error": 0.033, "cells": 6}, "mean_bond_length_angstrom": {"mean": 1.766, "standard_error": 0.003, "cells": 6}, "formation_energy_ev_per_atom": {"mean": -1.753, "standard_error": 0.014, "cells": 6}, "reuss_lower_bound_on_youngs_modulus_gpa": 190.395, "neighbours": {"Al": {"N": {"number": 2.826, "median_distance_angstrom": 1.887}, "O": {"number": 1.453, "median_distance_angstrom": 1.844}}, "N": {"Al": {"number": 1.075, "median_distance_angstrom": 1.887}, "Si": {"number": 2.142, "median_distance_angstrom": 1.729}}, "O": {"Al": {"number": 1.025, "median_distance_angstrom": 1.844}, "Si": {"number": 1.492, "median_distance_angstrom": 1.653}}, "Si": {"N": {"number": 2.916, "median_distance_angstrom": 1.729}, "O": {"number": 1.096, "median_distance_angstrom": 1.653}}}, "spectrum": {"note": "Near and below the gap it includes the defect states that so fast a quench leaves.", "photon_energy_ev": [3.9, 4.4, 4.9, 5.4, 5.9, 6.4, 6.9, 7.4, 7.9], "epsilon_2": [0.003, 0.016, 0.053, 0.194, 0.357, 0.759, 1.16, 1.743, 2.313]}, "notes_on_the_results": {"remarks": ["Cell 4 gave no elastic constants. They came out unstable, which this method's noise can cause.", "HSE06's highest filled and lowest empty levels at Γ, which may be a defect's, lie 4.47, 4.23, 4.43, 3.77 eV apart in the cells. It puts the six levels on each side of the gap 0.91 eV further apart, on average, than r²SCAN does.", "Tauc's line is fitted to the cells' mean r²SCAN spectrum of independent electrons, raised by that much, where α is 30,000 to 200,000 cm⁻¹. α first reaches 10,000 cm⁻¹ at 5.20 eV and 100,000 cm⁻¹ at 6.35 eV.", "The cells' own indices are 1.908, 1.895, 1.883, 1.904, and those cells' mean density is 2.990 g/cm³."]}, "run_times": ["melt and quench on the learned potential PET-MAD-S 1.6 (with VASP's single points, to correct its pressure), 6 runs (100 atoms): 3,078 to 6,286 s each on 4 vCPUs (AMD EPYC, Intel Xeon).", "r²SCAN+rVV10 relaxation in VASP, 6 runs (100 atoms): 209 to 609 s each on 16 vCPUs (AMD EPYC, Intel Xeon).", "r²SCAN response to a field in VASP, 4 runs (100 atoms): 680 to 1,064 s each on 16 vCPUs (AMD EPYC, Intel Xeon).", "r²SCAN+rVV10 force constants in VASP, 4 runs (100 atoms): 308 to 628 s each on 16 vCPUs (AMD EPYC, Intel Xeon).", "r²SCAN+rVV10 elastic constants in VASP, 5 runs (100 atoms): 467 to 769 s each on 16 vCPUs (AMD EPYC, Intel Xeon).", "HSE06 levels in VASP, 4 runs (100 atoms): 90 to 108 s each on 16 vCPUs (AMD EPYC).", "r²SCAN optical spectrum in VASP, 4 runs (100 atoms): 282 to 530 s each on 16 vCPUs (AMD EPYC, Intel Xeon).", "r²SCAN+rVV10 elastic constants in VASP, with no result: 771 s on 16 vCPUs (AMD EPYC)."]}